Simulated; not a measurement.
{"formula": "MgNi2Cu", "space_group": "I4/mmm", "property": "orbital make-up of the electronic states", "method": {"name": "r²SCAN, with Löwdin's projections of the states", "program": "our DFT code", "known_error": "In our tests on 61 crystals, our DFT code and VASP agreed within 0.05 eV on a centre and 1 point on a share nine times in ten, but another choice of orbitals often changes a share by 10 to 60% of itself, and typically moves a centre by 0.1 eV, or by 0.3 for an early metal's d and 0.7 for a metal's p."}, "notes": ["Our DFT code projects the states on free atoms' orbitals, made orthogonal by Löwdin's method, and our own script averages over energy, so counts and shares are approximate.", "A shell's centre is the mean energy of the middle 80% of its filled states, over all its element's atoms, and its marks are the means around their 10% and 90% points. Its count includes its share of the bonds, so a formally empty shell has one too.", "Energies are from the Fermi level, and states are counted down to −12 eV. A shell may have gaps between its marks, so its centre is a mean and needn't be a level. Weight in a distant band can pull a mark far out, and the centre too.", "Densities of states are of both spins, and are converged to about 5%, except beside narrow peaks and in dips. Those at the Fermi level are averaged over about 0.1 eV, so beside a steep edge they take in its tail.", "The rest of the states lies in shells that aren't named, such as most elements' outer s, or in no orbital, as between the atoms. Most metals' empty p shells aren't projected on, so their neighbours' counts and shares take in part of that weight."], "structure": {"cell": {"a": 3.705, "c": 7.014}, "sites": [["Mg", "2a", 0, 0, 0], ["Ni", "4d", 0, 0.5, 0.25], ["Cu", "2b", 0, 0, 0.5]], "relaxed_in": "r²SCAN", "starting_structure": "a calculated one from the Alexandria database"}, "values": {"filled_shells": {"Ni 3d": {"electrons_per_atom": 9.0, "centre_eV": -1.36, "lower_mark_eV": -3.1, "upper_mark_eV": -0.4}, "Cu 3d": {"electrons_per_atom": 9.8, "centre_eV": -2.91, "lower_mark_eV": -3.8, "upper_mark_eV": -1.2}}, "states_at_the_fermi_level_per_eV_per_atom": 0.56, "mean_states_per_eV_per_atom_in_ranges_from_the_fermi_level": {"−1.5 to 0 eV": 2.14, "−0.3 to 0 eV": 0.84, "0 to 0.3 eV": 0.48, "0 to 1.5 eV": 0.34}, "shares_at_the_fermi_level_percent": {"Ni 3d": 67, "Cu 3d": 7, "the rest": 26}, "states_at_the_fermi_level_per_eV_per_atom_of_its_element": {"Ni 3d": 0.76, "Cu 3d": 0.16}}, "ground_state": {"method": "r²SCAN", "program": "our DFT code", "energy_above_hull_meV_per_atom": 122, "magnetic_order": "none"}, "notes_on_the_results": {"notes": ["Within 1.5 eV of the Fermi level the density of states, per eV and atom and averaged over about 0.1 eV, is highest (3.26) at −0.60 eV. It stays above half of that from −0.93 to −0.28 eV. Within 1.5 eV of the Fermi level it is lowest (0.26) at +0.85 eV."]}, "run_times": {"this_property": ["Our DFT code, r²SCAN single point with density of states (4 atoms, 11×11×11 k-mesh, 20×20×20 k-mesh for the density of states): 43 s on 4 vCPUs (Intel Xeon)."]}}